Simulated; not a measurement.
{"formula": "BaBeSiO4", "space_group": "Cm", "property": "piezoelectric response", "method": {"name": "r²SCAN, from the Berry phases and stresses of strained cells, the Born charges and the vibrations at Γ, at 0 K", "program": "dft", "known_error": "In our tests of r²SCAN on three crystals like wurtzite, d₃₃ was 2 to 20% from the measured one, and a soft crystal's coefficients, or those whose electrons' and atoms' parts largely cancel, can be much further off."}, "notes": ["The coefficients are the independent ones of one domain, in Voigt's notation, with x along a and y in the plane of a and b. e is for a held strain, and d for a free crystal. Both change sign in the inverted crystal.", "The remaining notes are on the crystal's structure and ground state.", "A real form can lie above another if it is made at high pressure or temperature. DFT can also misrank two forms, as r²SCAN puts rutile above anatase, and hcp Co above bcc.", "The gap in r²SCAN is typically 20 to 30% too narrow, by our tests."], "caution": "Some of these results are doubtful; see the notes after them.", "structure": {"cell": {"a": 8.804, "b": 5.241, "c": 5.024, "beta": 124.39}, "sites": [["Ba", "2a", 0, 0, 0], ["Be", "2a", 0.2711, 0, 0.7694], ["Si", "2a", 0.5198, 0, 0.5183], ["O", "2a", 0.3432, 0, 0.1457], ["O", "2a", 0.452, 0, 0.7595], ["O", "4b", 0.1458, 0.2491, 0.5878]], "relaxed_in": "r²SCAN", "starting_structure": "a calculated one from the Materials Project"}, "values": {"largest_longitudinal_e_C_per_m2": 0.76, "largest_longitudinal_d_pC_per_N": null, "largest_shear_d_pC_per_N": null, "size_of_hydrostatic_d_pC_per_N": 3.3, "largest_longitudinal_g_mV_m_per_N": null, "largest_thickness_coupling_k2_percent": 3.5, "largest_shear_thickness_coupling_k2_percent": null, "largest_clamped_film_e31f_C_per_m2": null, "largest_harvesting_figure_GPa": null, "e_C_per_m2": {"e11": 0.63, "e12": 0.36, "e13": -0.16, "e15": 0.24, "e24": -0.86, "e26": -0.64, "e31": 0.12, "e32": -0.1, "e33": 0.32, "e35": -0.29}, "d_pC_per_N": null, "elastic_constants_GPa": {"C11": 171, "C12": 56.8, "C13": 33.7, "C22": 255, "C23": 60.4, "C33": 176, "C44": 30.1, "C55": 54.9, "C66": 16.8, "C15": 8.4, "C25": 18.0, "C35": 14.9, "C46": -19.0}}, "ground_state": {"method": "r²SCAN", "program": "dft", "energy_above_hull_meV_per_atom": 8, "magnetic_order": "none"}, "notes_on_the_results": {"notes": ["The longitudinal e is largest in size along (x, y, z) = (0.24, 0.83, 0.50), at −0.76 C/m². Of that, +0.11 comes from the electrons with the atoms held, and −0.87 from the atoms' shifts, to which the vibration at 86 cm⁻¹ (84% O and 12% Ba, by kinetic energy) gives −0.93.", "A plate's most nearly longitudinal thickness vibration has a coupling k² of up to 3.5%, with the plate's normal along (x, y, z) = (0.99, 0.00, 0.16). Along it, the static permittivity with the cell held is 8.4, and the stiffness against stretching is 175 GPa. A shear thickness vibration's k² is too unsure to count as a result, since a small error in the forces would change it by more than a quarter.", "A clamped film's transverse coefficient e₃₁,f is too unsure to count as a result, since a small error in the forces would change it by more than a quarter.", "The strain coefficients d are too unsure to count one by one, since together they would change by more than a quarter with C₁₁, C₂₂, … C₆₆ each 1 GPa stiffer and the vibrations stiffer by their likely error. Most of that change comes from the vibrations, the lowest of which is at 60 cm⁻¹. So stiffened, the largest longitudinal d would be 24.4 pC/N, a plate's largest voltage coefficient g would be 202 mV m/N and the largest shear coefficient would be 64.2 pC/N. The hydrostatic coefficient, which is the polarisation that an equal pressure on all sides gives, is less sensitive, and is 3.3 pC/N in size.", "Those oversensitive figures came out as follows: the shear k² 72.4%, e₃₁,f 3.66 C/m², e₃₁,f²/ε 64.3 GPa, the largest longitudinal d 118.8 pC/N, a plate's largest g 453.3 mV m/N and the largest shear coefficient 309.8 pC/N.", "The remaining notes are on the crystal's structure and ground state.", "The crystal lies 8 meV per atom above another structure of this formula, one from our own calculations in space group P6_3."]}, "run_times": {"this_property": ["r²SCAN DFPT Γ-point phonons, permittivity and Born charges with their ground state (7 atoms, 105 k-points, further k-points of its own for the field's response): 11 s on 16 vCPUs (AMD EPYC).", "r²SCAN single point with Berry-phase polarisation, 9 runs (7 atoms, 5×5×5 k-mesh): 6 to 11 s each on 4 vCPUs (AMD EPYC), summing to 81 s.", "Together these used 8.3 vCPU-minutes."]}}